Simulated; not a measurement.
{"material": "amorphous W₆₀Zr₂₄B₁₆", "nominal_atomic_percent": {"B": 16.0, "W": 60.0, "Zr": 24.0}, "how_its_cells_were_made": "The learned potential PET-MAD-S 1.6 cooled 6 melts of about 100 atoms (starting temperature 4500 K) at 120 K/ps, with its pressure corrected to DFT's, to 45% of their starting temperature, and then to 300 K in a few ps. VASP, in r²SCAN at one k-point, without spin, then relaxed each glass's atoms and volume at 0 K. So fast a quench leaves more disorder than a real glass has, and the composition may really crystallise or unmix.", "cells": 6, "density": {"method": "The volume that VASP's r²SCAN gave after the learned potential's quench.", "known_error": "Against 31 measured amorphous metals it was 3% high on average, and its root-mean-square error in a change was 9%.", "g_per_cm3": 13.6}, "resistivity": {"method": "Calculated by the Kubo–Greenwood formula, in r²SCAN without spin, by our plane-wave PAW DFT code, at 500 eV on a shifted 3×3×3 mesh. The formula's delta function is broadened to a half-width of 0.1 eV at 1/e of its height. The cells' conductivities are averaged over the axes and then over the cells. The structure is VASP's relaxed one, with no thermal motion, so the temperature enters only by the Fermi function. Spin–orbit coupling, localisation beyond the cell, and a real sample's impurities, voids and surfaces are left out.", "known_error": "It narrowly missed our bar on 93 measured amorphous metals with under 40% of Mn, Fe and Co. It was about 10% low on average, and the root-mean-square error of the logarithm was 26% (32% among films), against 53% for one constant. By a split made afterwards, the 71 that are based on transition metals give 21% against 28%, with 83% of clearly different pairs in the right order, where our bar is 85%. All ten that measure over 300 µΩ cm came out at 0.4 to 0.7 of that. Only one of the 93 held nitrogen, and none was a boride or phosphide of an early transition metal.", "numerical_tests": "In tests on other cells, a 4×4×4 mesh moved seven resistivities by −2 to +7%. In PBEsol, 200 atoms moved three glasses' by about 1%, and raised a better conductor's by 19%. Our own sum on VASP's matrix elements agreed within 3% in three cells, in r²SCAN and PBEsol.", "cautions": ["Some of these results are doubtful; see the notes after them."], "at_300_k_microohm_cm": 166.0, "its_standard_error_over_the_cells": 3.0, "by_cell_microohm_cm": {"1": 155.0, "2": 176.0, "3": 172.0, "4": 169.0, "5": 158.0, "6": 167.0}, "at_other_broadenings_microohm_cm": {"0.05 eV": 171.0, "0.2 eV": 163.0, "0.4 eV": 157.0}, "notes_on_the_results": {"cautions": ["In cells 2 and 3, the program found no broadening at which the conductivity is level at 300 K.", "Among the checked alloys that were calculated at 100 to 200 µΩ cm, one constant did as well as this method (22%), so a small difference from another such alloy may not be real."]}}, "thermal_conductivity": {"method": "The electrons' part is from the same Kubo–Greenwood sums, in r²SCAN without spin, by our plane-wave PAW DFT code. The vibrations' part is by the harmonic theory of Allen and Feldman, in r²SCAN without spin, by our plane-wave PAW DFT code. That relaxed the atoms of cells 1 and 2 again, and found the force constants by perturbation theory, at 500 eV and Γ with the levels smeared by 0.2 eV. They were interpolated to 4×4×4 wavevectors, and the theory's delta function was given a standard deviation of 0.51 meV. The structure is frozen at every temperature. Anharmonicity and the long free paths of sound waves are left out.", "known_error": "It failed our check on 17 totals from laboratories, with a root-mean-square error of the logarithm of 44%, against 42% for a guess from one resistivity for all. Without one paper's three Fe–Sn films, whose values are indirect, those are 27 and 39%. By a split made afterwards, the seven non-magnetic ones, all bulk glasses of Zr or Pd, give 9 and 15%, but are too few to judge by. The electrons' part has the resistivity's error. In five non-magnetic glasses the vibrations' part was 0.4 to 0.8 of what the measured total leaves after the Wiedemann–Franz law. Only room temperature was compared.", "total_at_300_k_w_per_m_k": 4.92, "electrons_part_at_300_k_w_per_m_k": 4.41, "their_lorenz_number_v2_per_k2": 2.44e-08, "vibrations_part_at_300_k_w_per_m_k": 0.5, "total_by_temperature_w_per_m_k": {"100 K": 1.89, "150 K": 2.68, "200 K": 3.43, "250 K": 4.18, "300 K": 4.92, "400 K": 6.4, "500 K": 7.91, "600 K": 9.44}}, "thermopower": {"method": "The same Kubo–Greenwood sums, in r²SCAN without spin, by our plane-wave PAW DFT code.", "known_error": "It isn't converged in the mesh or the broadening, and halving or doubling that flipped its sign in about a third of 270 alloys. In three papers' nine glasses, eight of them based on Ca or Ga, its sign was right, and its root-mean-square error was 4 µV/K, against 6 for guessing zero. It didn't follow their changes with composition.", "at_300_k_microvolt_per_k": 3.1, "its_standard_error_over_the_cells": 2.0, "at_other_broadenings_microvolt_per_k": {"0.05 eV": 3.9, "0.2 eV": 2.0}}, "density_of_states": {"method": "Our sums over the same levels, in r²SCAN without spin, by our plane-wave PAW DFT code, each broadened by exp(−x²/s²) with s = 0.15 eV, and counting both spins.", "known_error": "It wasn't checked against measurements. A measured Sommerfeld coefficient is larger than the bare one, by the electrons' coupling to vibrations and spins.", "at_the_fermi_level_per_ev_and_atom": 0.64, "bare_sommerfeld_coefficient_mj_per_k2_and_mole_of_atoms": 1.5, "by_depth_below_the_fermi_level_per_ev_and_atom": {"0.5 eV": 0.78, "1 eV": 0.89, "1.5 eV": 0.98, "2 eV": 1.04, "2.5 eV": 1.05, "3 eV": 0.95, "3.5 eV": 0.82, "4 eV": 0.69, "4.5 eV": 0.57, "5 eV": 0.47, "5.5 eV": 0.38, "6 eV": 0.26, "6.5 eV": 0.17, "7 eV": 0.1, "7.5 eV": 0.05, "8 eV": 0.1}}, "thermodynamics": {"method": "Our harmonic sums over the modes of cells 1 and 2, in r²SCAN without spin, by our plane-wave PAW DFT code, at constant volume and with no part for electrons or spins.", "known_error": "They weren't checked against measurements. They leave out anharmonicity, expansion, the glass transition and the configurational entropy.", "heat_capacity_j_per_g_k": {"100 K": 0.113, "150 K": 0.139, "200 K": 0.153, "250 K": 0.162, "300 K": 0.168, "400 K": 0.175, "500 K": 0.178, "600 K": 0.181}, "vibrational_entropy_at_300_k_j_per_k_and_mole_of_atoms": 32.7, "zero_point_energy_mev_per_atom": 37.9}, "run_times": ["r²SCAN ground state and Kubo–Greenwood sums in our DFT code, 6 runs (100 atoms): 236 to 273 s each on 16 vCPUs (AMD EPYC).", "r²SCAN relaxation, perturbation theory and Allen–Feldman sums in our DFT code, 2 runs (100 atoms): 648 to 744 s each on 16 vCPUs (AMD EPYC)."]}